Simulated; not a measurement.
{"formula": "C6H4N10S2Zn", "space_group": "C2/c", "property": "lattice thermal conductivity", "of": {"temperature_K": 600}, "method": {"name": "the phonons' Boltzmann equation with three-phonon, four-phonon and isotope scattering, and wave-like tunnelling between branches, on forces from r²SCAN+rVV10", "program": "The DFT code, phono3py 4.13 and FourPhonon 1.3, with our own scripts for the force constants", "known_error": "In our tests near 300 K, some in PBEsol, crystals that were too anharmonic for this method or had imaginary modes came out at 0.3 to 4 times the measured value."}, "notes": ["An element's sites are numbered in the order in which the structure lists them.", "Wavevectors q are in the reciprocal axes of the conventional cell.", "The remaining notes are on the crystal's structure and ground state.", "The gap in r²SCAN+rVV10 is typically 20 to 30% too narrow, by our tests."], "caution": "Some of these results are doubtful; see the notes after them.", "values": {"conductivity_W_per_m_K": null}, "structure": {"cell": {"a": 11.827, "b": 5.728, "c": 17.767, "beta": 106.96}, "sites": [["Zn", "4e", 0, 0.2337, 0.25], ["C", "8f", 0.0428, 0.0763, 0.6201], ["C", "8f", 0.1518, 0.5098, 0.8852], ["C", "8f", 0.2268, 0.2239, 0.8329], ["N", "8f", 0.0213, 0.0634, 0.1627], ["N", "8f", 0.126, 0.4579, 0.3094], ["N", "8f", 0.1735, 0.3625, 0.7758], ["N", "8f", 0.2158, 0.3089, 0.9027], ["N", "8f", 0.2403, 0.3061, 0.0274], ["H", "8f", 0.1265, 0.3807, 0.4269], ["H", "8f", 0.2255, 0.4346, 0.1711], ["S", "8f", 0.0701, 0.2688, 0.5619]], "relaxed_in": "r²SCAN+rVV10", "starting_structure": "a measured one from the Crystallography Open Database"}, "ground_state": {"method": "r²SCAN+rVV10", "program": "dft", "energy_above_hull_meV_per_atom": 388, "magnetic_order": "none"}, "notes_on_the_results": {"notes": ["The conductivity isn't settled, since the calculation gives its phonons a mean width of 44.8% of their frequencies, counting none as over 100%, which is too wide for the method, whose limit is 8%. That width may be the method's error, since the crystal has stiff bonds, with phonons up to 3268 cm⁻¹, and where such bonds swing, as in a molecular ion, this method can overstate four-phonon scattering. Without four-phonon scattering, whose calculated rates are unsure once they are so high, the mean width would be 5.8%. The fitted force constants give no imaginary phonon.", "Much of the heat would pass by tunnelling between modes, which this method overestimates in a crystal of weakly bound layers, chains or molecules. The solution itself came to 1.42 W/(m K), as a mean over directions. That and the figures below may be far off, and count as no values. In our tests, crystals that were too anharmonic mostly came out at 0.4 to 0.9 times their measured conductivities, but CuI at 4 times. The force constants were fitted to the forces in 70 randomly displaced supercells, with Born charges found by perturbation theory with r²SCAN.", "By direction, the solution came to 0.75 W/(m K) along a, 1.68 along b and 2.01 along c, and its principal values are 0.57, 1.68 and 2.01. The lowest lies 4° from the normal to b and c. The lowest isn't settled, since much of it is tunnelling between modes, which this method overestimates across weakly bound layers or chains. The middle principal value, 1.68, may be too high, since 99% of it is tunnelling between modes, which this method overestimates across weakly bound chains or molecules.", "The heat capacity is 2.38 MJ/(m³ K). In displacements as large as classical thermal motion's, the cubic forces are 18% of the harmonic ones. The strongest bonds set that figure, which says little of a loosely held atom. Over all the modes, most of which carry little heat, the phonons' widths are on average 44.8% of their frequencies, and would be 5.8% without four-phonon scattering. Four-phonon collisions make 71% of the scattering of those that carry the heat.", "Half of the heat is carried by phonons below 35 cm⁻¹, and nine tenths below 375, in a spectrum that reaches 3268 and whose widest gap runs from 2152 to 3198. Half is carried by free paths of over 0.37 nm, in modes that hold 0.58% of the heat capacity. Half is carried by phonons that are faster than 1.7 km/s, and half by those that live longer than 0.35 ps. These medians follow whichever modes still carry the heat, so more scattering can raise them.", "By frequency, in steps of 100 cm⁻¹ from zero, the shares of the heat are 74, 6, 4, 8, 0, 2, 1 and 0%, with 5% above 800. By branch, counted from the lowest at each wavevector, the first 6 carry 30, 22, 7, 2, 2 and 2%, and the other 132 together 33%.", "These are the 8 modes with the largest shares of the heat on this mesh of 90 wavevectors, each with its number of equivalent wavevectors, its frequency, speed and lifetime, and their joint share: branch 1 at q = (1/3, 0, 0), ×2, 15 cm⁻¹, 3.8 km/s, 1.2 ps, 17.4%; branch 2 at q = (1/3, 0, 0), ×2, 22 cm⁻¹, 2.2 km/s, 1.4 ps, 6.8%; branch 2 at q = (1/3, 0, −1/3), ×2, 23 cm⁻¹, 2.3 km/s, 1.00 ps, 5.4%; branch 3 at q = (1/3, 0, −1/3), ×2, 26 cm⁻¹, 2.7 km/s, 0.43 ps, 3.3%; branch 1 at q = (0, 0, 1/3), ×2, 7 cm⁻¹, 1.7 km/s, 1.6 ps, 2.8%; branch 2 at q = (2/3, 1/5, −1/3), ×4, 40 cm⁻¹, 1.8 km/s, 0.43 ps, 1.8%; branch 1 at q = (0, 1/5, 1/3), ×4, 26 cm⁻¹, 1.9 km/s, 0.24 ps, 1.8%; branch 2 at q = (2/3, 1/5, 0), ×4, 40 cm⁻¹, 1.4 km/s, 0.71 ps, 1.7%. The modes nearest Γ also stand for the longer waves that the mesh misses, so their shares, and those of the lowest frequencies, depend on the mesh. The four-phonon rates are sampled at random, so the lifetime and share of a mode that is scattered mostly that way can be far off.", "It would be 14% higher without four-phonon scattering, the same with one isotope of each element, and the same by relaxation times, which treat every collision as resisting the flow. Tunnelling between modes gives 98% of it, or 1.4 W/(m K), which is left out of the shares of the heat above. In grains of 100 nm, whose walls scatter every phonon, it is 1.42 W/(m K), or 100% as much. That includes 1.4 W/(m K) of tunnelling, which was calculated again with the walls' scattering added to the modes' widths. Of the heat in those grains, tunnelling aside, half is carried below 37 cm⁻¹ and nine tenths below 376, and the lowest three branches carry 59%. Tunnelling isn't calculated again for the mean values without four-phonon scattering and with one isotope of each element, but is held at 1.4 W/(m K).", "By the fitted force constants, the lowest optical mode at Γ is 34 cm⁻¹, moving the atoms mostly along a, with 40% of its kinetic energy on N (14% on N3 and 13% on N1), 26% on Zn, 20% on C and 13% on S; and the lowest mode of the waves that double the cell, at q = (0, 0, 1/2), is 8 cm⁻¹, with 41% of its kinetic energy on N (11% on N3 and 10% on N1), 24% on Zn, 20% on C and 14% on S. Under 40 cm⁻¹ the fit can be off by tens of cm⁻¹, and can hide a weak instability. A mode can be low because its atoms are heavy, so these shares needn't show which atom is held most loosely.", "At 600 K its phonons are strongly damped. Heat then also shifts their frequencies, which is left out, and can change the value by a third or more. The widths and the four-phonon share may be too high, and the conductivity too low, since the crystal has stiff bonds, with phonons up to 3268 cm⁻¹, and where such bonds swing, as in a molecular ion, this method can overstate four-phonon scattering. Hydrogen's zero-point motion is large, and its effect on the force constants is left out. In our test, r²SCAN gave LiH 1.5 times its measured conductivity, and NaH 3 times a pressed pellet's.", "In its harmonic spectrum, by frozen waves, a mode at Γ or on the zone's boundary is too soft, beside the calculation's noise, to be sure of its frequency or that it's real."]}, "run_times": {"this_property": ["Drawing of randomly displaced supercells: 7 s on 4 vCPUs (Intel Xeon).", "r²SCAN+rVV10 single point, 74 runs: from 9 s (138 atoms, 3 k-points) to 62 s (138 atoms, 18 k-points) on 16 vCPUs, summing to 27 min.", "r²SCAN DFPT permittivity and Born charges with their ground state (46 atoms, 36 k-points, further k-points of its own for the field's response): 26 s on 16 vCPUs (AMD EPYC).", "phono3py and FourPhonon, phonon Boltzmann transport with three-phonon scattering and randomly sampled four-phonon processes, after a fit of force constants to given forces (46 atoms, 90 three-phonon q-points): 23 min on 16 vCPUs (AMD EPYC).", "Together these used 14 vCPU-hours."]}}